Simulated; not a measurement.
{"material": "monolayer BiOBr on Cd(0001)", "family": "contacts to monolayer semiconductors", "design": {"channel": "BiOBr", "contact": "Cd", "face": null}, "system": "monolayer BiOBr on Cd(0001)", "channel": "BiOBr", "contact": "Cd", "contact_structure": "hcp", "contact_face": "(0001)", "method": "One unstrained sheet on a slab of the contact, relaxed in r²SCAN+rVV10 by our DFT code, with 0.1 eV of Gaussian smearing, from a structure that the learned potential PET-MAD had chosen and relaxed. The Fermi level and the electrostatic potential are from r²SCAN+rVV10 single points in our DFT code. The work of separation is from r²SCAN+rVV10 single points on the whole and its two parts, in our DFT code. The free sheet's HSE06 band edges, from our DFT code, with spin–orbit shifts from HSE06 runs with and without the coupling in our DFT code, are placed by the electrostatic potential at the sheet's innermost atoms. The values are the cells' weighted mean. The check against measurements used spin–orbit shifts from r²SCAN+rVV10 in VASP, and wasn't repeated with the shifts that are used here.", "check_against_measurements": {"summary": "Against published spectra of 18 monolayers on clean conductors (such as those of Bruix et al.), hole barriers were 0.20 eV off (root mean square, and 0.64 at worst), and the change from one channel to another 0.13 eV off, while three monolayer transistors' electron barriers (Xing et al. and Liu et al.) were 0.16 to 0.63 eV under the calculated ones. The change from one contact to another is much less sure: in those spectra it was 0.23 eV off, no better than predicting no change (0.20), and in devices, mostly of thicker flakes that were calculated as one sheet, it was 0.34 eV off against 0.42, a gain that rests on one laboratory's series, with only 5 of 14 large calculated changes measured at half their size or more. One more measured contact gave no result, as its relaxation didn't settle. A later comparison, with one spectrum each of MoSSe, WSSe, PtTe₂, phosphorene, arsenene and PbI₂ (such as that of Sakano et al.), was worse: their hole barriers were 0.38 eV off (0.73 for phosphorene), and a change of channel 0.41 eV, against 0.73 for predicting none. Beyond those, only the dichalcogenides of Mo and W, PtSe₂, InSe and GaSe were compared. The other properties, the metallic compounds and most of the other contacts weren't.", "properties": {"electron barrier": {"bar": "missed, with an error of 0.23 eV in a change of contact in spectra, against 0.20 for predicting no change, though it met the bar in devices and, over all the spectra, for a change of channel", "least_change_taken_as_resolved": "0.45 eV"}, "hole barrier": {"bar": "missed, with an error of 0.23 eV in a change of contact in spectra, against 0.20 for predicting no change, though it met the bar in devices and, over all the spectra, for a change of channel", "least_change_taken_as_resolved": "0.45 eV"}}, "failed": {"a barrier's change between two contacts, against spectra": "an error in a change of 0.23 eV, against a bar of 0.40 and 0.20 for predicting no change, though it beat that against devices"}}, "limits": "This is an ideal, clean and static contact to an undoped sheet, unlike a metal that is evaporated straight onto one. The free sheet's edges are moved rigidly, which leaves out the contact's screening of the gap and the mixing of their states. Barriers read from transistors can be far lower. Only pure Fe, Co and Ni have spin, and no charge density wave is looked for, though a contact's free top layer can relax into one. The sheet can shift one thin slab's work function by up to about 0.3 eV.", "caution": "Some of these results are doubtful; see the notes after them.", "definitions": "The electron barrier is the sheet's conduction edge less the Fermi level, and the hole barrier the Fermi level less its valence edge. The spacing is between the two facing planes of atoms. The work of separation parts the two without letting either relax.", "free_sheet": {"structure": "matlockite type", "lattice_A": [3.898, 3.898], "ionisation_energy_eV": 7.879, "electron_affinity_eV": 4.886}, "values": {"electron_barrier_eV": -0.52, "hole_barrier_eV": 3.514, "work_function_of_slab_underside_eV": 3.896, "vacuum_level_change_on_adding_sheet_eV": 0.506, "rigid_work_of_separation_J_per_m2": 0.324, "spacing_between_outer_planes_A": 3.372}, "cells": [{"contact_thickness": "4 planes", "contact_strains": [0.0401, -0.0287], "area_A2": 91.19, "weight": 0.5, "values": {"electron_barrier_eV": -0.493, "hole_barrier_eV": 3.487, "work_function_of_slab_underside_eV": 3.942, "vacuum_level_change_on_adding_sheet_eV": 0.489, "rigid_work_of_separation_J_per_m2": 0.313, "spacing_between_outer_planes_A": 3.396}, "largest_force_eV_per_A": 0.032, "structure_from_learned_potential": {"cell_A": [[3.898, 7.797, 0.0], [-7.797, 7.797, 0.0], [0.0, 0.0, 31.669]], "symbols": ["Bi", "Br", "Bi", "O", "O", "Br", "Bi", "Br", "Bi", "O", "O", "Br", "Bi", "Br", "Bi", "O", "O", "Br", "Bi", "Br", "Bi", "O", "O", "Br", "Bi", "Br", "Bi", "O", "O", "Br", "Bi", "Br", "Bi", "O", "O", "Br", "Cd", "Cd", "Cd", "Cd", "Cd", "Cd", "Cd", "Cd", "Cd", "Cd", "Cd", "Cd", "Cd", "Cd", "Cd", "Cd", "Cd", "Cd", "Cd", "Cd", "Cd", "Cd", "Cd", "Cd", "Cd", "Cd", "Cd", "Cd", "Cd", "Cd", "Cd", "Cd", "Cd", "Cd", "Cd", "Cd", "Cd", "Cd", "Cd", "Cd", "Cd", "Cd", "Cd", "Cd", "Cd", "Cd", "Cd", "Cd"], "positions_A": [[-6.333, 14.197, 23.078], [-4.384, 16.145, 24.668], [-4.389, 16.144, 20.58], [-6.333, 16.146, 21.805], [-4.384, 14.197, 21.805], [-6.332, 14.2, 18.89], [-6.333, 18.097, 23.076], [-4.384, 20.044, 24.669], [-4.387, 20.048, 20.581], [-6.333, 20.046, 21.806], [-4.384, 18.096, 21.802], [-6.327, 18.097, 18.903], [-6.334, 21.995, 23.081], [-4.384, 23.942, 24.669], [-4.387, 23.94, 20.583], [-6.334, 23.942, 21.806], [-4.385, 21.995, 21.806], [-6.338, 21.995, 18.893], [-2.436, 10.3, 23.077], [-0.486, 12.246, 24.67], [-0.489, 12.251, 20.583], [-2.435, 12.249, 21.806], [-0.486, 10.298, 21.805], [-2.439, 10.295, 18.901], [-2.436, 14.201, 23.078], [-0.486, 16.145, 24.669], [-0.485, 16.143, 20.58], [-2.435, 16.146, 21.804], [-0.486, 14.197, 21.806], [-2.431, 14.193, 18.889], [-2.435, 18.096, 23.072], [-0.486, 20.044, 24.669], [-0.485, 20.047, 20.581], [-2.435, 20.046, 21.803], [-0.486, 18.096, 21.803], [-2.438, 18.095, 18.901], [-2.223, 13.0, 15.693], [-0.603, 10.404, 15.58], [1.012, 7.796, 15.641], [2.653, 5.192, 15.618], [-3.529, 10.401, 15.696], [-1.905, 7.802, 15.641], [-0.274, 5.188, 15.56], [1.345, 2.598, 15.763], [-4.832, 7.809, 15.574], [-3.2, 5.201, 15.652], [-1.578, 2.598, 15.748], [0.034, 0.008, 15.564], [-2.166, 11.262, 12.726], [-0.542, 8.663, 12.726], [1.083, 6.064, 12.726], [-5.09, 11.262, 12.726], [-3.465, 8.663, 12.726], [-1.841, 6.064, 12.726], [-0.217, 3.465, 12.726], [-6.389, 8.663, 12.726], [-4.765, 6.064, 12.726], [-3.14, 3.465, 12.726], [2.382, 8.663, 12.726], [-3.79, 13.861, 12.726], [-2.274, 12.995, 9.887], [-0.65, 10.396, 9.887], [0.975, 7.797, 9.887], [2.599, 5.198, 9.887], [-3.574, 10.396, 9.887], [-1.949, 7.797, 9.887], [-0.325, 5.198, 9.887], [1.3, 2.599, 9.887], [-4.873, 7.797, 9.887], [-3.249, 5.198, 9.887], [-1.624, 2.599, 9.887], [0.0, 0.0, 9.887], [-2.166, 11.262, 7.0], [-0.542, 8.663, 7.0], [1.083, 6.064, 7.0], [-5.09, 11.262, 7.0], [-3.465, 8.663, 7.0], [-1.841, 6.064, 7.0], [-0.217, 3.465, 7.0], [-6.389, 8.663, 7.0], [-4.765, 6.064, 7.0], [-3.14, 3.465, 7.0], [2.382, 8.663, 7.0], [-3.79, 13.861, 7.0]]}, "structure_after_dft": {"cell_A": [[3.898, 7.797, 0.0], [-7.797, 7.797, 0.0], [0.0, 0.0, 31.669]], "symbols": ["Bi", "Br", "Bi", "O", "O", "Br", "Bi", "Br", "Bi", "O", "O", "Br", "Bi", "Br", "Bi", "O", "O", "Br", "Bi", "Br", "Bi", "O", "O", "Br", "Bi", "Br", "Bi", "O", "O", "Br", "Bi", "Br", "Bi", "O", "O", "Br", "Cd", "Cd", "Cd", "Cd", "Cd", "Cd", "Cd", "Cd", "Cd", "Cd", "Cd", "Cd", "Cd", "Cd", "Cd", "Cd", "Cd", "Cd", "Cd", "Cd", "Cd", "Cd", "Cd", "Cd", "Cd", "Cd", "Cd", "Cd", "Cd", "Cd", "Cd", "Cd", "Cd", "Cd", "Cd", "Cd", "Cd", "Cd", "Cd", "Cd", "Cd", "Cd", "Cd", "Cd", "Cd", "Cd", "Cd", "Cd"], "positions_A": [[-6.336, 14.194, 23.034], [-4.388, 16.144, 24.618], [-4.389, 16.143, 20.536], [-6.336, 16.144, 21.776], [-4.387, 14.194, 21.777], [-6.337, 14.197, 18.919], [-6.336, 18.094, 23.033], [-4.388, 20.043, 24.618], [-4.388, 20.043, 20.536], [-6.336, 20.043, 21.776], [-4.387, 18.093, 21.775], [-6.328, 18.094, 18.922], [-6.336, 21.991, 23.035], [-4.387, 23.941, 24.617], [-4.387, 23.939, 20.537], [-6.336, 23.94, 21.777], [-4.388, 21.993, 21.776], [-6.338, 21.992, 18.92], [-2.438, 10.297, 23.033], [-0.488, 12.245, 24.618], [-0.49, 12.247, 20.537], [-2.438, 12.246, 21.776], [-0.488, 10.296, 21.775], [-2.444, 10.296, 18.924], [-2.438, 14.196, 23.034], [-0.488, 16.144, 24.618], [-0.487, 16.143, 20.538], [-2.438, 16.144, 21.777], [-0.488, 14.194, 21.777], [-2.438, 14.191, 18.918], [-2.438, 18.093, 23.033], [-0.488, 20.043, 24.618], [-0.487, 20.044, 20.537], [-2.438, 20.043, 21.776], [-0.489, 18.094, 21.776], [-2.44, 18.094, 18.923], [-2.242, 12.988, 15.554], [-0.621, 10.388, 15.488], [1.0, 7.784, 15.524], [2.635, 5.184, 15.496], [-3.544, 10.387, 15.551], [-1.919, 7.786, 15.539], [-0.296, 5.182, 15.492], [1.331, 2.589, 15.595], [-4.843, 7.793, 15.452], [-3.222, 5.186, 15.53], [-1.592, 2.587, 15.558], [0.025, -0.009, 15.522], [-2.166, 11.262, 12.708], [-0.542, 8.663, 12.708], [1.083, 6.064, 12.708], [-5.09, 11.262, 12.708], [-3.465, 8.663, 12.708], [-1.841, 6.064, 12.708], [-0.217, 3.465, 12.708], [-6.389, 8.663, 12.708], [-4.765, 6.064, 12.708], [-3.14, 3.465, 12.708], [2.382, 8.663, 12.708], [-3.79, 13.861, 12.708], [-2.274, 12.995, 9.951], [-0.65, 10.396, 9.951], [0.975, 7.797, 9.951], [2.599, 5.198, 9.951], [-3.574, 10.396, 9.951], [-1.949, 7.797, 9.951], [-0.325, 5.198, 9.951], [1.3, 2.599, 9.951], [-4.873, 7.797, 9.951], [-3.249, 5.198, 9.951], [-1.624, 2.599, 9.951], [0.0, 0.0, 9.951], [-2.166, 11.262, 7.154], [-0.542, 8.663, 7.154], [1.083, 6.064, 7.154], [-5.09, 11.262, 7.154], [-3.465, 8.663, 7.154], [-1.841, 6.064, 7.154], [-0.217, 3.465, 7.154], [-6.389, 8.663, 7.154], [-4.765, 6.064, 7.154], [-3.14, 3.465, 7.154], [2.382, 8.663, 7.154], [-3.79, 13.861, 7.154]]}}, {"contact_thickness": "5 planes", "contact_strains": [0.0401, -0.0287], "area_A2": 91.19, "weight": 0.5, "values": {"electron_barrier_eV": -0.547, "hole_barrier_eV": 3.541, "work_function_of_slab_underside_eV": 3.849, "vacuum_level_change_on_adding_sheet_eV": 0.524, "rigid_work_of_separation_J_per_m2": 0.336, "spacing_between_outer_planes_A": 3.347}, "largest_force_eV_per_A": 0.005, "structure_from_learned_potential": {"cell_A": [[3.898, 7.797, 0.0], [-7.797, 7.797, 0.0], [0.0, 0.0, 34.533]], "symbols": ["Bi", "Br", "Bi", "O", "O", "Br", "Bi", "Br", "Bi", "O", "O", "Br", "Bi", "Br", "Bi", "O", "O", "Br", "Bi", "Br", "Bi", "O", "O", "Br", "Bi", "Br", "Bi", "O", "O", "Br", "Bi", "Br", "Bi", "O", "O", "Br", "Cd", "Cd", "Cd", "Cd", "Cd", "Cd", "Cd", "Cd", "Cd", "Cd", "Cd", "Cd", "Cd", "Cd", "Cd", "Cd", "Cd", "Cd", "Cd", "Cd", "Cd", "Cd", "Cd", "Cd", "Cd", "Cd", "Cd", "Cd", "Cd", "Cd", "Cd", "Cd", "Cd", "Cd", "Cd", "Cd", "Cd", "Cd", "Cd", "Cd", "Cd", "Cd", "Cd", "Cd", "Cd", "Cd", "Cd", "Cd", "Cd", "Cd", "Cd", "Cd", "Cd", "Cd", "Cd", "Cd", "Cd", "Cd", "Cd", "Cd"], "positions_A": [[-0.804, 10.814, 25.934], [1.145, 12.762, 27.53], [1.146, 12.765, 23.442], [-0.804, 12.763, 24.663], [1.145, 10.814, 24.662], [-0.8, 10.807, 21.76], [-0.804, 14.711, 25.938], [1.145, 16.66, 27.531], [1.142, 16.659, 23.44], [-0.805, 16.66, 24.665], [1.145, 14.712, 24.665], [-0.808, 14.719, 21.752], [-0.805, 18.61, 25.936], [1.145, 20.558, 27.531], [1.14, 20.561, 23.442], [-0.805, 20.56, 24.664], [1.145, 18.61, 24.663], [-0.797, 18.606, 21.754], [3.093, 6.917, 25.939], [5.043, 8.864, 27.532], [5.043, 8.862, 23.442], [3.094, 8.863, 24.666], [5.043, 6.915, 24.665], [3.098, 6.918, 21.748], [3.094, 10.814, 25.935], [5.044, 12.761, 27.531], [5.042, 12.764, 23.441], [3.095, 12.764, 24.663], [5.043, 10.815, 24.663], [3.086, 10.808, 21.759], [3.094, 14.714, 25.937], [5.044, 16.66, 27.533], [5.042, 16.659, 23.44], [3.095, 16.66, 24.664], [5.044, 14.709, 24.664], [3.093, 14.714, 21.743], [-2.225, 12.998, 18.399], [-0.6, 10.406, 18.624], [1.02, 7.822, 18.399], [2.65, 5.207, 18.469], [-3.523, 10.402, 18.539], [-1.908, 7.81, 18.518], [-0.269, 5.211, 18.473], [1.347, 2.608, 18.426], [-4.829, 7.801, 18.587], [-3.192, 5.2, 18.407], [-1.575, 2.612, 18.612], [0.048, 0.012, 18.577], [-2.166, 11.262, 15.589], [-0.542, 8.663, 15.589], [1.083, 6.064, 15.589], [-5.09, 11.262, 15.589], [-3.465, 8.663, 15.589], [-1.841, 6.064, 15.589], [-0.217, 3.465, 15.589], [-6.389, 8.663, 15.589], [-4.765, 6.064, 15.589], [-3.14, 3.465, 15.589], [2.382, 8.663, 15.589], [-3.79, 13.861, 15.589], [-2.274, 12.995, 12.74], [-0.65, 10.396, 12.74], [0.975, 7.797, 12.74], [2.599, 5.198, 12.74], [-3.574, 10.396, 12.74], [-1.949, 7.797, 12.74], [-0.325, 5.198, 12.74], [1.3, 2.599, 12.74], [-4.873, 7.797, 12.74], [-3.249, 5.198, 12.74], [-1.624, 2.599, 12.74], [0.0, 0.0, 12.74], [-2.166, 11.262, 9.893], [-0.542, 8.663, 9.893], [1.083, 6.064, 9.893], [-5.09, 11.262, 9.893], [-3.465, 8.663, 9.893], [-1.841, 6.064, 9.893], [-0.217, 3.465, 9.893], [-6.389, 8.663, 9.893], [-4.765, 6.064, 9.893], [-3.14, 3.465, 9.893], [2.382, 8.663, 9.893], [-3.79, 13.861, 9.893], [-2.274, 12.995, 7.0], [-0.65, 10.396, 7.0], [0.975, 7.797, 7.0], [2.599, 5.198, 7.0], [-3.574, 10.396, 7.0], [-1.949, 7.797, 7.0], [-0.325, 5.198, 7.0], [1.3, 2.599, 7.0], [-4.873, 7.797, 7.0], [-3.249, 5.198, 7.0], [-1.624, 2.599, 7.0], [0.0, 0.0, 7.0]]}, "structure_after_dft": {"cell_A": [[3.898, 7.797, 0.0], [-7.797, 7.797, 0.0], [0.0, 0.0, 34.533]], "symbols": ["Bi", "Br", "Bi", "O", "O", "Br", "Bi", "Br", "Bi", "O", "O", "Br", "Bi", "Br", "Bi", "O", "O", "Br", "Bi", "Br", "Bi", "O", "O", "Br", "Bi", "Br", "Bi", "O", "O", "Br", "Bi", "Br", "Bi", "O", "O", "Br", "Cd", "Cd", "Cd", "Cd", "Cd", "Cd", "Cd", "Cd", "Cd", "Cd", "Cd", "Cd", "Cd", "Cd", "Cd", "Cd", "Cd", "Cd", "Cd", "Cd", "Cd", "Cd", "Cd", "Cd", "Cd", "Cd", "Cd", "Cd", "Cd", "Cd", "Cd", "Cd", "Cd", "Cd", "Cd", "Cd", "Cd", "Cd", "Cd", "Cd", "Cd", "Cd", "Cd", "Cd", "Cd", "Cd", "Cd", "Cd", "Cd", "Cd", "Cd", "Cd", "Cd", "Cd", "Cd", "Cd", "Cd", "Cd", "Cd", "Cd"], "positions_A": [[-0.803, 10.817, 25.83], [1.147, 12.766, 27.413], [1.149, 12.767, 23.338], [-0.803, 12.766, 24.57], [1.147, 10.817, 24.572], [-0.8, 10.811, 21.711], [-0.803, 14.713, 25.832], [1.146, 16.664, 27.413], [1.146, 16.663, 23.337], [-0.803, 16.663, 24.573], [1.146, 14.714, 24.573], [-0.805, 14.722, 21.708], [-0.803, 18.612, 25.831], [1.146, 20.562, 27.413], [1.144, 20.563, 23.337], [-0.802, 20.563, 24.571], [1.147, 18.614, 24.572], [-0.796, 18.61, 21.709], [3.096, 6.919, 25.832], [5.045, 8.868, 27.413], [5.046, 8.865, 23.337], [3.096, 8.867, 24.574], [5.045, 6.918, 24.572], [3.1, 6.922, 21.707], [3.096, 10.816, 25.83], [5.045, 12.765, 27.412], [5.045, 12.767, 23.338], [3.096, 12.766, 24.57], [5.045, 10.818, 24.57], [3.086, 10.812, 21.711], [3.096, 14.716, 25.832], [5.046, 16.663, 27.413], [5.045, 16.663, 23.337], [3.096, 16.664, 24.573], [5.046, 14.712, 24.572], [3.094, 14.717, 21.706], [-2.25, 12.995, 18.325], [-0.622, 10.4, 18.432], [0.998, 7.807, 18.331], [2.623, 5.199, 18.34], [-3.547, 10.397, 18.368], [-1.926, 7.802, 18.357], [-0.296, 5.201, 18.349], [1.325, 2.6, 18.337], [-4.847, 7.797, 18.406], [-3.22, 5.2, 18.318], [-1.597, 2.603, 18.396], [0.027, 0.003, 18.378], [-2.166, 11.262, 15.546], [-0.542, 8.663, 15.546], [1.083, 6.064, 15.546], [-5.09, 11.262, 15.546], [-3.465, 8.663, 15.546], [-1.841, 6.064, 15.546], [-0.217, 3.465, 15.546], [-6.389, 8.663, 15.546], [-4.765, 6.064, 15.546], [-3.14, 3.465, 15.546], [2.382, 8.663, 15.546], [-3.79, 13.861, 15.546], [-2.274, 12.995, 12.787], [-0.65, 10.396, 12.787], [0.975, 7.797, 12.787], [2.599, 5.198, 12.787], [-3.574, 10.396, 12.787], [-1.949, 7.797, 12.787], [-0.325, 5.198, 12.787], [1.3, 2.599, 12.787], [-4.873, 7.797, 12.787], [-3.249, 5.198, 12.787], [-1.624, 2.599, 12.787], [0.0, 0.0, 12.787], [-2.166, 11.262, 10.042], [-0.542, 8.663, 10.042], [1.083, 6.064, 10.042], [-5.09, 11.262, 10.042], [-3.465, 8.663, 10.042], [-1.841, 6.064, 10.042], [-0.217, 3.465, 10.042], [-6.389, 8.663, 10.042], [-4.765, 6.064, 10.042], [-3.14, 3.465, 10.042], [2.382, 8.663, 10.042], [-3.79, 13.861, 10.042], [-2.274, 12.995, 7.261], [-0.65, 10.396, 7.261], [0.975, 7.797, 7.261], [2.599, 5.198, 7.261], [-3.574, 10.396, 7.261], [-1.949, 7.797, 7.261], [-0.325, 5.198, 7.261], [1.3, 2.599, 7.261], [-4.873, 7.797, 7.261], [-3.249, 5.198, 7.261], [-1.624, 2.599, 7.261], [0.0, 0.0, 7.261]]}}], "notes_on_the_results": {"notes": ["in the slab's own method the sheet's conduction edge lies at −0.34 eV from the Fermi level, so with 0.1 eV of smearing electrons enter that band and hold the Fermi level there; the electron barrier uses HSE06's edge with its spin–orbit shift, which lies at −0.18 eV from that one", "a negative electron barrier means that there is none, and its size is overstated, by up to 0.18 eV, since in the slab's own method, which has no spin–orbit coupling, that band begins to fill so much later"]}, "run_times": ["starting structure from the learned potential PET-MAD, 2 runs (84 to 96 atoms): 41 to 58 s each on 16 vCPUs (Intel Xeon).", "r²SCAN+rVV10 relaxation in our DFT code (84 atoms): 644 s on 16 vCPUs (AMD EPYC).", "r²SCAN+rVV10 single point in our DFT code, 2 runs (84 to 96 atoms): 161 to 208 s each on 60 vCPUs (AMD EPYC).", "r²SCAN+rVV10 single points on the whole and its two parts in our DFT code (84 atoms): 188 s on 16 vCPUs (AMD EPYC).", "r²SCAN+rVV10 relaxation in our DFT code (96 atoms): 648 s on 60 vCPUs (AMD EPYC).", "r²SCAN+rVV10 single points on the whole and its two parts in our DFT code (96 atoms): 297 s on 60 vCPUs (AMD EPYC).", "HSE06 run on the free sheet of BiOBr for its spin–orbit shifts, without the coupling, started from r²SCAN, in our DFT code (6 atoms): 557 s on 16 vCPUs (Intel Xeon).", "HSE06 run on the free sheet of BiOBr for its spin–orbit shifts, with the coupling, started from r²SCAN, in our DFT code (6 atoms): 3,389 s on 16 vCPUs (Intel Xeon)."]}